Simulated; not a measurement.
{"formula": "AgMo6Br13", "space_group": "P-1", "property": "magnetic ground state among collinear orders", "method": {"name": "r²SCAN+U+rVV10 (U = 2.7 eV on Mo)", "program": "dft", "known_error": "On oxides and halides with a U in our tests, it told rightly whether a magnet has a net moment or is an antiferromagnet in 158 of 184, missed measured ordered moments by 0.3 μB on average, and gave an order to 10 of 11 that really have none. Its competing phases and elements may have used any of our builds. Put on one zero, their energies agreed within 0.13 meV per atom in nine of ten, but about one magnetic run in fifty ended in another state."}, "notes": ["The moments are spins alone, and a site's is that within a sphere whose radius is about 0.4 of its atom's shortest bond. That holds only a third to three quarters of a 4d or 5d ion's spin.", "A label such as Mo2 counts that element's sites, in the structure's order.", "A U can give moments to a compound with one d electron that really has none, as it does the metal SrVO₃, and VO₂, whose ions really pair."], "caution": "Some of these results are doubtful; see the notes after them.", "structure": {"cell": {"a": 9.166, "b": 9.389, "c": 14.426, "alpha": 95.95, "beta": 101.83, "gamma": 114.23}, "sites": [["Ag", "2i", 0.0355, 0.2682, 0.2737], ["Mo", "2i", 0.3013, 0.9973, 0.4366], ["Mo", "2i", 0.3133, 0.3826, 0.0416], ["Mo", "2i", 0.3663, 0.5453, 0.9033], ["Mo", "2i", 0.3994, 0.7791, 0.4755], ["Mo", "2i", 0.4436, 0.0078, 0.6166], ["Mo", "2i", 0.4582, 0.3141, 0.9145], ["Br", "2i", 0.0286, 0.0059, 0.3514], ["Br", "2i", 0.0487, 0.2059, 0.093], ["Br", "2i", 0.1417, 0.2459, 0.8642], ["Br", "2i", 0.1441, 0.7797, 0.5282], ["Br", "2i", 0.1757, 0.5873, 0.7581], ["Br", "2i", 0.225, 0.617, 0.0307], ["Br", "2i", 0.2542, 0.7678, 0.2956], ["Br", "2i", 0.2612, 0.4693, 0.4372], ["Br", "2i", 0.3407, 0.2187, 0.5749], ["Br", "2i", 0.3796, 0.0369, 0.7926], ["Br", "2i", 0.4085, 0.1536, 0.0528], ["Br", "2i", 0.4599, 0.2106, 0.3438], ["Br", "2i", 0.4815, 0.52, 0.2199]], "relaxed_in": "r²SCAN+U+rVV10 (U = 2.7 eV on Mo)", "starting_structure": "a measured one from the Crystallography Open Database"}, "values": {"magnetic_order": "ferrimagnetic", "kind_of_order_is_decided_in_this_method": true, "net_moment_μB_per_formula_unit": 0.0, "site_moments_μB": {"Mo2": 0.68, "Mo3": -0.05, "Mo6": -0.64}, "list_of_orders": [{"order": "spins opposed in all of the Mo2–Mo6 pairs at 2.64 Å, none of the Mo6–Mo6 pairs at 6.89 Å, all of the Mo2–Mo2 pairs at 6.89 Å and none of the Mo2–Mo6 pairs at 7.41 Å", "energy_meV_per_magnetic_atom": 0.0}, {"order": "spins opposed in all of the Mo2–Mo6 pairs at 2.64 Å, all of the Mo6–Mo6 pairs at 6.89 Å, half of the Mo2–Mo2 pairs at 6.89 Å and none of the Mo2–Mo6 pairs at 7.41 Å", "energy_meV_per_magnetic_atom": 0.0}, {"order": "spins opposed in all of the Mo2–Mo6 pairs at 2.64 Å, all of the Mo6–Mo6 pairs at 6.89 Å, half of the Mo2–Mo2 pairs at 6.89 Å and all of the Mo2–Mo6 pairs at 7.41 Å", "energy_meV_per_magnetic_atom": 0.0}, {"order": "the ground state's order (spins opposed in all of the Mo2–Mo6 pairs at 2.64 Å, none of the Mo6–Mo6 pairs at 6.89 Å, none of the Mo2–Mo2 pairs at 6.89 Å and all of the Mo2–Mo6 pairs at 7.41 Å)", "energy_meV_per_magnetic_atom": 0}, {"order": "spins opposed in all of the Mo2–Mo3 pairs at 2.64 Å, all of the Mo2–Mo6 pairs at 2.64 Å, none of the Mo3–Mo6 pairs at 2.65 Å, none of the Mo6–Mo6 pairs at 6.89 Å, none of the Mo2–Mo2 pairs at 6.89 Å and all of the Mo2–Mo6 pairs at 7.41 Å", "energy_meV_per_magnetic_atom": 0.4}]}, "ground_state": {"method": "r²SCAN+U+rVV10", "program": "dft", "energy_above_hull_meV_per_atom": 290}, "notes_on_the_results": {"notes": ["By their coarse meshes of k-points, the list's energies can be several meV off.", "The lowest calculated mixture of competing phases rests on the fitted energy of Mo, with which that metal's compounds are usually off by 0.1 eV for each of its atoms, and seldom by over 0.3. Alloys and other metal-rich compounds of Mo are left out in r²SCAN+U+rVV10, and one of them might lower the mixture.", "Spins are opposed in all of the Mo2–Mo6 pairs at 2.64 Å and in all at 2.66 Å.", "This is the lowest state found from 35 collinear starts. The list's distances and energies, per magnetic atom, are from rougher runs with fewer k-points, on the structure relaxed from parallel spins. Some spins of a parallel start turned over by themselves, so there is no relaxed parallel state to compare with. The list leaves out further states, from +1.9 up. The atoms that count as magnetic here are 1/3 of the Mo.", "The electrons with a U may settle in several states, and this is the lowest that a search found in this cell.", "The gap in r²SCAN+U+rVV10 may be too narrow, but a U on Mo or W can also open a gap in a crystal that is really a metal.", "A U works against bonds between atoms of Mo or W, and favours moments in their place: in our tests with r²SCAN, it removed the pairs of MoO₂'s measured structure, and took the real La₂Mo₂O₇ from 9 to 67 meV per atom above the hull. This crystal has such bonds, so its energy above the hull is probably too high. Here such atoms have moments and lie near enough to bond, so those moments, the structure and any gap may be false."]}}